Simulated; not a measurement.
{"formula": "Sb4O5Br2", "space_group": "P2_1/c", "property": "band gap under pressure", "method": {"name": "r²SCAN, from cells of slightly less and more volume with the shape and atoms relaxed, at 0 K", "program": "dft", "known_error": "In our tests of r²SCAN on nine mostly stiff crystals without moments, the gap's dE/d ln V was on average 1.0 eV from the measured one and its dE/dP 7 meV per GPa, though a soft crystal's error per GPa can be many times that."}, "notes": ["The slopes leave out spin–orbit coupling, which can change them.", "The remaining notes are on the crystal's structure and ground state.", "The gap in r²SCAN is typically 20 to 30% too narrow, by our tests.", "With spin–orbit coupling a gap in r²SCAN is usually too narrow, so it needn't be nearer the real one than the gap without."], "caution": "Some of these results are doubtful; see the notes after them.", "values": {"gap_slope_with_pressure_meV_per_GPa": null, "gap_slope_with_log_volume_eV": null, "least_direct_gap_slope_with_log_volume_eV": null, "hydrostatic_bulk_modulus_GPa": null}, "structure": {"cell": {"a": 6.728, "b": 5.199, "c": 13.48, "beta": 98.48}, "sites": [["Sb", "4e", 0.171, 0.2236, 0.5551], ["Sb", "4e", 0.1942, 0.6103, 0.7993], ["O", "2a", 0, 0, 0], ["O", "4e", 0.0677, 0.0064, 0.4187], ["O", "4e", 0.067, 0.1643, 0.2093], ["Br", "4e", 0.484, 0.2089, 0.8824]], "relaxed_in": "r²SCAN", "starting_structure": "a measured one from the Crystallography Open Database"}, "ground_state": {"method": "r²SCAN", "program": "dft", "energy_above_hull_meV_per_atom": 0, "band_gap_eV": 2.71, "band_gap_with_spin_orbit_eV": 2.58, "magnetic_order": "none"}, "notes_on_the_results": {"notes": ["With 2% less and more volume (steps of 0.02 in ln V), and the shape and atoms relaxed, the pressure changes by +0.64 and −0.55 GPa, which is a bulk modulus of 29.8 GPa. Each 1% of volume changes a by 0.59%, b by 0.17% and c by 0.21%, and the angles too. Since layers, chains and molecules are too easily squeezed without dispersion forces, that modulus can't be trusted, and nor can a slope per GPa, so neither counts as a result.", "The r²SCAN gap changes by −47 meV when squeezed and by +22 meV when stretched. Those make no single slope. The squeezed side alone gives a dE/d ln V of 2.35 eV and the stretched side 1.12, and neither counts as a result.", "The least direct gap changes by −42 meV when squeezed and by −18 meV when stretched. Those make no single slope. The squeezed side alone gives a dE/d ln V of 2.09 eV and the stretched side −0.92, and neither counts as a result."]}, "run_times": {"this_property": ["r²SCAN relaxation in a fixed cell, 7 runs (22 atoms, 105 k-points): from 11 s (1 step) to 41 s (7 steps) on 16 vCPUs (AMD EPYC), summing to 3.6 min.", "r²SCAN single point with band energies, 3 runs (22 atoms, 24 k-points, bands at 33 k-points): 11 to 12 s each on 16 vCPUs (AMD EPYC), summing to 34 s.", "Together these used 67 vCPU-minutes."]}}